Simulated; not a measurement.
{"formula": "Sr3As4", "space_group": "Fdd2", "property": "point defect", "of": {"defect": "Si on As's site", "site": ["As", "16b", 0.0859, 0.4978, 0.001]}, "method": {"name": "DD-RSH-CAM supercell at one k-point, with the atoms held where r²SCAN+rVV10 left them after a search in PBEsol, and corrected for its size", "program": "VASP 6.6.1, with our DFT code for the band gap and the permittivities, and pydefect 0.10.1 for the correction", "known_error": "Four deep acceptors' levels were 0.4 to 1.2 eV deeper than measured."}, "notes": ["Charges from +1 to −1 were calculated, in a supercell of 56 atoms whose images lie 12.0 Å apart. There, at one mean-value k-point, away from Γ, VASP relaxed 13 defect structures with PBEsol, and then, with r²SCAN+rVV10, the best at each charge that the defect held. A relaxation stops, often at its first step in the second functional, once it is predicted to gain under 4 meV more in the first or 8 meV in the second, and that gain is counted. One that runs out of steps may have up to 50 meV left. The size correction (after Kumagai and Oba) uses a static permittivity of 13.5 to 18.7 by axis. Of two sites it is on the one that is lowest at a charge of −1, by 0.77 eV in PBEsol. Its other charges were started only there, and on another site its levels may differ.", "VASP then ran DD-RSH-CAM on four of the defect's structures and on the perfect cell, with the atoms held. Those are the states that were stable in r²SCAN or might become so, and the hybrid hasn't tested any other charge. The valence-band top is the perfect cell's highest level, moved by r²SCAN's step from its k-point to the true top, and the gap of 1.2 eV is DD-RSH-CAM's by our DFT code. DD-RSH-CAM's share of exact exchange falls from 100% at short range to 10% at long range, which is the inverse of the crystal's electronic permittivity, and is half way between at 0.4 Å.", "Only the nearest neighbours are listed, so longer bonds may be left out."], "caution": "The crystal's structure or ground state is in some doubt; see the notes after the results.", "structure": {"cell": {"a": 14.845, "b": 17.854, "c": 5.975}, "sites": [["Sr", "8a", 0, 0, 0], ["Sr", "16b", 0.002, 0.1672, 0.4745], ["As", "16b", 0.0859, 0.3299, 0.4811], ["As", "16b", 0.0859, 0.4978, 0.001]], "relaxed_in": "r²SCAN+rVV10", "starting_structure": "a measured one from the Crystallography Open Database"}, "values": {"host_band_gap_eV": 1.2, "stable_charges": [1, 0, -1], "transition_levels": [{"charges": "+1/0", "above_valence_band_eV": 0.35, "below_conduction_band_eV": 0.85}, {"charges": "0/-1", "above_valence_band_eV": 0.72, "below_conduction_band_eV": 0.48}]}, "ground_state": {"method": "r²SCAN+rVV10", "program": "our DFT code", "energy_above_hull_meV_per_atom": 0, "magnetic_order": "none"}, "notes_on_the_results": {"notes": ["As the Fermi level rises through the gap, the defect's charge goes from +1 to 0, then −1. (+1/0) lies 0.35 eV above the valence-band top and 0.85 eV below the conduction-band bottom. (0/−1) lies 0.72 eV above the valence-band top and 0.48 eV below the conduction-band bottom.", "Counting from the valence-band top, the study from r²SCAN+rVV10's energies, in HSE06's gap of 1.1 eV, has (+1/0) at 0.21 eV; (0/−1) at 0.62 eV. That puts (+1/0) 0.93 eV and (0/−1) 0.52 eV below HSE06's conduction-band bottom.", "At a charge of −1, it has 2 As at 2.44 Å, where As had 2 As at 2.47 to 2.55 Å. At a charge of 0, with one unpaired electron and 53% of the atoms' spin on one Si and one As, it has 2 As at 2.35 to 2.43 Å, where As had 2 As at 2.47 to 2.55 Å. At a charge of +1, it has 3 As at 2.33 to 2.48 Å, where As had 2 As at 2.47 to 2.55 Å, and lies 0.4 Å off the site, and one As atom has moved 2.4 Å towards the defect's site.", "The remaining notes are on the crystal's structure and ground state.", "At its size, the gap in r²SCAN+rVV10 is typically 20 to 40% too narrow, by our tests, and can be under half the real one."]}, "run_times": {"this_property": ["Our DFT code, r²SCAN DFPT permittivity and Born charges with their ground state (14 atoms, 81 k-points, further k-points of its own for the field's response): 1.8 min on 16 vCPUs (AMD EPYC).", "Our DFT code, RPA@r²SCAN dielectric matrix at one q-point with its ground state (14 atoms, 3 k-points, 1,652 empty bands, 150 eV screening cutoff): 91 s on 16 vCPUs (AMD EPYC).", "Our DFT code, DD-RSH-CAM single point (14 atoms, 45 k-points): 3.3 min on 16 vCPUs (AMD EPYC).", "Our DFT code, DD-RSH-CAM's screened stand-in single point with band energies (14 atoms, 45 k-points, bands at 3 k-points): 5.5 min on 16 vCPUs (AMD EPYC).", "Our DFT code, r²SCAN single point, 2 runs (14 atoms): 14 s (24 k-points) and 41 s (160 k-points) on 4 vCPUs (AMD EPYC).", "Our DFT code, r²SCAN single point with band energies (14 atoms, 81 k-points, bands at 89 k-points): 86 s on 16 vCPUs (Intel Xeon).", "Our DFT code, r²SCAN single point with band energies, 2 runs (14 atoms): 36 s (75 k-points, bands at 4 k-points) and 38 s (81 k-points, bands at 18 k-points) on 4 vCPUs (AMD EPYC).", "Our DFT code, HSE06 single point with band energies (14 atoms, 45 k-points, bands at 3 k-points): 6.7 min on 16 vCPUs (Intel Xeon).", "Our DFT code, r²SCAN DFPT Γ-point phonons, permittivity and Born charges with their ground state (14 atoms, 81 k-points, further k-points of its own for the field's response): 3.0 min on 16 vCPUs (AMD EPYC).", "pydefect, finite-size charge corrections, 20 runs: 2 to 3 s each on 4 vCPUs, summing to 43 s.", "Its runs, timed or not, include those on the perfect crystal, and the semilocal search for the defect's structures."]}}